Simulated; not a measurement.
{"formula": "Ni5Pt2Zn2", "space_group": "P-1", "property": "magnetic ground state among collinear orders", "method": {"name": "r²SCAN", "program": "dft", "known_error": "On metals of V to Ni other than oxides and halides in our tests, it told rightly whether a magnet has a net moment or is an antiferromagnet in 82 of 96, made strong magnets' net moments 14% too large on average, and gave moments to 13 of 22 that have no magnetic order. Its competing phases and elements may have used any of our builds. Put on one zero, their energies agreed within 0.13 meV per atom in nine of ten, but about one magnetic run in fifty ended in another state."}, "notes": ["The moments are spins alone, and a site's is that within a sphere whose radius is about 0.4 of its atom's shortest bond.", "A label such as Ni1 counts that element's sites, in the structure's order.", "The values with spin–orbit coupling rest on a further run, with no atom moved and the spins started along c. All the others leave it out.", "Moments that are too large can reverse the polarisation's sign, as they do in iron.", "In our tests r²SCAN made most magnetic metals' net moments too large, a few by over half. A weak moment can be several times too large, and even a large one may not be real."], "caution": "Some of these results are doubtful; see the notes after them.", "values": {"magnetic_order": "ferromagnetic", "kind_of_order_is_decided_in_this_method": true, "net_moment_μB_per_formula_unit": 3.12, "magnetisation_T": 0.33, "site_moments_μB": {"Ni1": 0.56, "Ni2": 0.68, "Ni3": 0.61, "Pt": 0.19}, "spin_polarisation_at_fermi_level_percent": -55, "with_spin_orbit": {"sizes_of_spin_moments_μB": {"Ni": {"from": 0.53, "to": 0.66}, "Pt": 0.18}, "net_spin_moment_μB_per_formula_unit": 3.03}, "without_it_on_the_same_k_points": {"sizes_of_spin_moments_μB": {"Ni": {"from": 0.56, "to": 0.67}, "Pt": 0.19}, "net_spin_moment_μB_per_formula_unit": 3.13}, "list_of_orders": [{"order": "parallel spins", "energy_meV_per_magnetic_atom": 0}, {"order": "spins opposed in 1/6 of the Ni2–Ni3 pairs at 2.53 Å, none of the Ni3–Ni3 pairs at 2.58 Å and none of the Ni2–Ni3 pairs at 2.63 Å", "energy_meV_per_magnetic_atom": 12.0}, {"order": "spins opposed in 1/3 of the Ni2–Ni3 pairs at 2.53 Å, none of the Ni3–Ni3 pairs at 2.58 Å and none of the Ni2–Ni3 pairs at 2.63 Å", "energy_meV_per_magnetic_atom": 23}]}, "structure": {"cell": {"a": 4.435, "b": 4.483, "c": 5.843, "alpha": 74.83, "beta": 83.24, "gamma": 80.17}, "sites": [["Ni", "1a", 0, 0, 0], ["Ni", "2i", 0.223, 0.1109, 0.5571], ["Ni", "2i", 0.3292, 0.6802, 0.3397], ["Pt", "2i", 0.1194, 0.5473, 0.7692], ["Zn", "2i", 0.4434, 0.2127, 0.1221]], "relaxed_in": "r²SCAN", "starting_structure": "a calculated one from the Alexandria database"}, "ground_state": {"method": "r²SCAN", "program": "dft", "energy_above_hull_meV_per_atom": 98}, "notes_on_the_results": {"notes": ["By their coarse meshes of k-points, the list's energies can be several meV off.", "The polarisation is averaged over about 0.1 eV, and is negative since it favours the minority spin.", "This is the lowest state found from 34 collinear starts. The list's distances and energies, per Ni, are from rougher runs with fewer k-points, on the structure relaxed from parallel spins. With the two compared states relaxed and with the full k-points, the best other state of short period (spins opposed in 1/3 of the Ni2–Ni3 pairs at 2.53 Å, none of Ni3–Ni3 at 2.58 Å and none of Ni2–Ni3 at 2.63 Å) lies 23 meV per Ni higher. An order that turns over less often, as with two layers up and two down, or unevenly, as with one spin in four, lies closer to parallel spins, at +12.5 meV per Ni with the full k-points, but isn't counted as the best other state. The list leaves out further states, from +26 up."]}}